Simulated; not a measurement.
{"series": "A radical breaks one of a surface atom's bonds (the etchant: X; the surface: Si(100)-(2×1), with one X on each dimer atom; the site: 1; the bond: to *Si (a back bond); the atom's end groups: X₂; the atom's bonds to the solid: 2; the atom that the radical attacks: the reacting one; the earlier steps: 1 × X₂)", "what_changes": "the halogen X", "about": "These values are gathered from the members' own records, and the series may have further members that aren't given here. A pair of members is compared in the methods that have both. The methods disagree on it if two put it in opposite orders, each by more than any stated margin, and it's otherwise too close to tell if one is within that margin. Signs are counted likewise. A percentage is null where the mean size is within the margin. Agreement between methods doesn't show that they're right.", "quantities": [{"quantity": "the barrier from the lowest earlier minimum on the surface to the saddle, in eV", "methods_and_checks": ["Plane-wave PAW DFT on slabs in the DFT code, with no zero-point terms. A learned potential proposed the structures, r²SCAN+rVV10 converged them, and any other method is a single point on those. For five abstractions of H from silanes and germane by H or Br atoms in the gas, whose measured activation energies are 0.03 to 0.22 eV, r²SCAN+rVV10 and HSE06-D3(BJ) gave no barrier, and CCSD(T) on r²SCAN+rVV10's paths was 67% too low, so all missed our mark. The highest step of one atom's removal didn't predict the measured activation energies of eight whole etches of Si and SiO₂, and missed our mark. Three of those, all by halogens or their atoms, had a stage for which no path to a stable product was found, and the other five were off by 0.8 eV on average (about 80%). RPBE has no dispersion term, so can put a state that dispersion binds, as it does a large adsorbed molecule, far too high. The methods' agreement is therefore also counted without it. A value “on a cluster” is a hybrid's on the slab, corrected to the named method on a cluster that is cut from it, and so isn't independent of that hybrid's."], "members": [{"member": "F", "note": "A path with no barrier was found. A search for the etchant's first reaction there has a record of its own. Its path was found by leading the etchant in along one line, and a free one may react elsewhere first."}, {"member": "Cl", "note": "Its own record lists a doubt. Its saddle is very loose, or another motion's. Its layer is crowded, and the value includes that strain or its relief. Its path was found by leading the etchant in along one line, and a free one may react elsewhere first.", "r²SCAN+rVV10": 0.12, "HSE06-D3(BJ)": 0.14, "rev-vdW-DF2": 0.12, "RPBE": 0.45, "ωB97M-V on a cluster": 0.01}, {"member": "Br", "note": "Its own record lists a doubt. One of its states has partly filled levels, and so no true spin state. One of its site's halogens bridges two atoms. Its layer is crowded, and the value includes that strain or its relief. Its path was found by leading the etchant in along one line, and a free one may react elsewhere first.", "r²SCAN+rVV10": 0.61, "HSE06-D3(BJ)": 0.68, "rev-vdW-DF2": 0.5, "RPBE": 1.01}], "agreement": {"margin": 0.03, "all methods but RPBE and ωB97M-V on a cluster": {"on_each_member's_sign": {"agree": 2, "disagree": 0}, "on_each_pair's_order": {"agree": 1, "disagree": 0}}, "all methods": {"on_each_member's_sign": {"agree": 1, "disagree": 0, "too_close_to_tell": 1}, "on_each_pair's_order": {"agree": 1, "disagree": 0}}, "HSE06-D3(BJ) against r²SCAN+rVV10": {"on_each_member's_sign": {"agree": 2, "disagree": 0}, "on_each_pair's_order": {"agree": 1, "disagree": 0}, "mean_difference": 0.045, "mean_absolute_difference_as_percent_of_the_mean_size": 12.3, "mean_absolute_difference_in_changes_between_members_as_percent_of_their_mean_size": 10.2}, "rev-vdW-DF2 against r²SCAN+rVV10": {"on_each_member's_sign": {"agree": 2, "disagree": 0}, "on_each_pair's_order": {"agree": 1, "disagree": 0}, "mean_difference": -0.055, "mean_absolute_difference_as_percent_of_the_mean_size": 15.1, "mean_absolute_difference_in_changes_between_members_as_percent_of_their_mean_size": 22.4}, "RPBE against r²SCAN+rVV10": {"on_each_member's_sign": {"agree": 2, "disagree": 0}, "on_each_pair's_order": {"agree": 1, "disagree": 0}, "mean_difference": 0.365, "mean_absolute_difference_as_percent_of_the_mean_size": 100.0, "mean_absolute_difference_in_changes_between_members_as_percent_of_their_mean_size": 14.3}}}, {"quantity": "the largest rise on the whole way from the reactants to the products, any desorption included, in eV", "methods_and_checks": ["Plane-wave PAW DFT on slabs in the DFT code, with no zero-point terms. A learned potential proposed the structures, r²SCAN+rVV10 converged them, and any other method is a single point on those. For five abstractions of H from silanes and germane by H or Br atoms in the gas, whose measured activation energies are 0.03 to 0.22 eV, r²SCAN+rVV10 and HSE06-D3(BJ) gave no barrier, and CCSD(T) on r²SCAN+rVV10's paths was 67% too low, so all missed our mark. The highest step of one atom's removal didn't predict the measured activation energies of eight whole etches of Si and SiO₂, and missed our mark. Three of those, all by halogens or their atoms, had a stage for which no path to a stable product was found, and the other five were off by 0.8 eV on average (about 80%). RPBE has no dispersion term, so can put a state that dispersion binds, as it does a large adsorbed molecule, far too high. The methods' agreement is therefore also counted without it. A value “on a cluster” is a hybrid's on the slab, corrected to the named method on a cluster that is cut from it, and so isn't independent of that hybrid's."], "members": [{"member": "F", "note": "No saddle was found. Its own record lists a doubt. A search for the etchant's first reaction there has a record of its own. Its path was found by leading the etchant in along one line, and a free one may react elsewhere first.", "r²SCAN+rVV10": 0.0}, {"member": "Cl", "note": "Its own record lists a doubt. Its saddle is very loose, or another motion's. Its layer is crowded, and the value includes that strain or its relief. Its path was found by leading the etchant in along one line, and a free one may react elsewhere first.", "r²SCAN+rVV10": 0.12, "HSE06-D3(BJ)": 0.14, "rev-vdW-DF2": 0.12, "RPBE": 0.45, "ωB97M-V on a cluster": 0.01}, {"member": "Br", "note": "Its own record lists a doubt. One of its states has partly filled levels, and so no true spin state. One of its site's halogens bridges two atoms. Its layer is crowded, and the value includes that strain or its relief. Its path was found by leading the etchant in along one line, and a free one may react elsewhere first.", "r²SCAN+rVV10": 0.61, "HSE06-D3(BJ)": 0.68, "rev-vdW-DF2": 0.5, "RPBE": 1.01}], "agreement": {"margin": 0.03, "all methods but RPBE and ωB97M-V on a cluster": {"on_each_member's_sign": {"agree": 2, "disagree": 0}, "on_each_pair's_order": {"agree": 1, "disagree": 0}}, "all methods": {"on_each_member's_sign": {"agree": 1, "disagree": 0, "too_close_to_tell": 1}, "on_each_pair's_order": {"agree": 1, "disagree": 0}}, "HSE06-D3(BJ) against r²SCAN+rVV10": {"on_each_member's_sign": {"agree": 2, "disagree": 0}, "on_each_pair's_order": {"agree": 1, "disagree": 0}, "mean_difference": 0.045, "mean_absolute_difference_as_percent_of_the_mean_size": 12.3, "mean_absolute_difference_in_changes_between_members_as_percent_of_their_mean_size": 10.2}, "rev-vdW-DF2 against r²SCAN+rVV10": {"on_each_member's_sign": {"agree": 2, "disagree": 0}, "on_each_pair's_order": {"agree": 1, "disagree": 0}, "mean_difference": -0.055, "mean_absolute_difference_as_percent_of_the_mean_size": 15.1, "mean_absolute_difference_in_changes_between_members_as_percent_of_their_mean_size": 22.4}, "RPBE against r²SCAN+rVV10": {"on_each_member's_sign": {"agree": 2, "disagree": 0}, "on_each_pair's_order": {"agree": 1, "disagree": 0}, "mean_difference": 0.365, "mean_absolute_difference_as_percent_of_the_mean_size": 100.0, "mean_absolute_difference_in_changes_between_members_as_percent_of_their_mean_size": 14.3}}}, {"quantity": "the saddle's energy from the gas, in eV", "methods_and_checks": ["Plane-wave PAW DFT on slabs in the DFT code, with no zero-point terms. A learned potential proposed the structures, r²SCAN+rVV10 converged them, and any other method is a single point on those. For five abstractions of H from silanes and germane by H or Br atoms in the gas, whose measured activation energies are 0.03 to 0.22 eV, r²SCAN+rVV10 and HSE06-D3(BJ) gave no barrier, and CCSD(T) on r²SCAN+rVV10's paths was 67% too low, so all missed our mark. The highest step of one atom's removal didn't predict the measured activation energies of eight whole etches of Si and SiO₂, and missed our mark. Three of those, all by halogens or their atoms, had a stage for which no path to a stable product was found, and the other five were off by 0.8 eV on average (about 80%). RPBE has no dispersion term, so can put a state that dispersion binds, as it does a large adsorbed molecule, far too high. The methods' agreement is therefore also counted without it. A value “on a cluster” is a hybrid's on the slab, corrected to the named method on a cluster that is cut from it, and so isn't independent of that hybrid's."], "members": [{"member": "F", "note": "A path with no barrier was found. A search for the etchant's first reaction there has a record of its own. Its path was found by leading the etchant in along one line, and a free one may react elsewhere first."}, {"member": "Cl", "note": "Its own record lists a doubt. Its saddle is very loose, or another motion's. Its layer is crowded, and the value includes that strain or its relief. Its path was found by leading the etchant in along one line, and a free one may react elsewhere first.", "r²SCAN+rVV10": -0.32, "HSE06-D3(BJ)": -0.19, "rev-vdW-DF2": -0.45, "RPBE": 0.13, "ωB97M-V on a cluster": -0.12}, {"member": "Br", "note": "Its own record lists a doubt. One of its states has partly filled levels, and so no true spin state. One of its site's halogens bridges two atoms. Its layer is crowded, and the value includes that strain or its relief. Its path was found by leading the etchant in along one line, and a free one may react elsewhere first.", "r²SCAN+rVV10": 0.16, "HSE06-D3(BJ)": 0.27, "rev-vdW-DF2": -0.05, "RPBE": 0.84}], "agreement": {"margin": 0.03, "all methods but RPBE and ωB97M-V on a cluster": {"on_each_member's_sign": {"agree": 1, "disagree": 1}, "on_each_pair's_order": {"agree": 1, "disagree": 0}}, "all methods": {"on_each_member's_sign": {"agree": 0, "disagree": 2}, "on_each_pair's_order": {"agree": 1, "disagree": 0}}, "HSE06-D3(BJ) against r²SCAN+rVV10": {"on_each_member's_sign": {"agree": 2, "disagree": 0}, "on_each_pair's_order": {"agree": 1, "disagree": 0}, "mean_difference": 0.12, "mean_absolute_difference_as_percent_of_the_mean_size": 50.0, "mean_absolute_difference_in_changes_between_members_as_percent_of_their_mean_size": 4.2}, "rev-vdW-DF2 against r²SCAN+rVV10": {"on_each_member's_sign": {"agree": 1, "disagree": 1}, "on_each_pair's_order": {"agree": 1, "disagree": 0}, "mean_difference": -0.17, "mean_absolute_difference_as_percent_of_the_mean_size": 70.8, "mean_absolute_difference_in_changes_between_members_as_percent_of_their_mean_size": 16.7}, "RPBE against r²SCAN+rVV10": {"on_each_member's_sign": {"agree": 1, "disagree": 1}, "on_each_pair's_order": {"agree": 1, "disagree": 0}, "mean_difference": 0.565, "mean_absolute_difference_as_percent_of_the_mean_size": 235.4, "mean_absolute_difference_in_changes_between_members_as_percent_of_their_mean_size": 47.9}}}, {"quantity": "the reaction energy, in eV", "methods_and_checks": ["Plane-wave PAW DFT on slabs in the DFT code, with no zero-point terms. A learned potential proposed the structures, r²SCAN+rVV10 converged them, and any other method is a single point on those. For five abstractions of H from silanes and germane by H or Br atoms in the gas, whose measured activation energies are 0.03 to 0.22 eV, r²SCAN+rVV10 and HSE06-D3(BJ) gave no barrier, and CCSD(T) on r²SCAN+rVV10's paths was 67% too low, so all missed our mark. The highest step of one atom's removal didn't predict the measured activation energies of eight whole etches of Si and SiO₂, and missed our mark. Three of those, all by halogens or their atoms, had a stage for which no path to a stable product was found, and the other five were off by 0.8 eV on average (about 80%). RPBE has no dispersion term, so can put a state that dispersion binds, as it does a large adsorbed molecule, far too high. The methods' agreement is therefore also counted without it. A value “on a cluster” is a hybrid's on the slab, corrected to the named method on a cluster that is cut from it, and so isn't independent of that hybrid's."], "members": [{"member": "F", "note": "Its own record lists a doubt. A search for the etchant's first reaction there has a record of its own.", "r²SCAN+rVV10": -4.11, "CCSD(T) on a cluster": -3.99, "HSE06-D3(BJ)": -3.86, "rev-vdW-DF2": -4.18, "RPBE": -3.76, "ωB97M-V on a cluster": -3.99}, {"member": "Cl", "note": "Its own record lists a doubt. Its layer is crowded, and the value includes that strain or its relief.", "r²SCAN+rVV10": -2.63, "HSE06-D3(BJ)": -2.57, "rev-vdW-DF2": -2.47, "RPBE": -1.9, "ωB97M-V on a cluster": -2.58}, {"member": "Br", "note": "Its own record lists a doubt. One of its states has partly filled levels, and so no true spin state. One of its site's halogens bridges two atoms. Its layer is crowded, and the value includes that strain or its relief.", "r²SCAN+rVV10": -1.36, "HSE06-D3(BJ)": -1.39, "rev-vdW-DF2": -1.24, "RPBE": -0.55, "ωB97M-V on a cluster": -1.36}], "agreement": {"margin": 0.03, "all methods but CCSD(T) on a cluster and RPBE and ωB97M-V on a cluster": {"on_each_member's_sign": {"agree": 3, "disagree": 0}, "on_each_pair's_order": {"agree": 3, "disagree": 0}}, "all methods": {"on_each_member's_sign": {"agree": 3, "disagree": 0}, "on_each_pair's_order": {"agree": 3, "disagree": 0}}, "HSE06-D3(BJ) against r²SCAN+rVV10": {"on_each_member's_sign": {"agree": 3, "disagree": 0}, "on_each_pair's_order": {"agree": 3, "disagree": 0}, "mean_difference": 0.0933, "mean_absolute_difference_as_percent_of_the_mean_size": 4.2, "mean_absolute_difference_in_changes_between_members_as_percent_of_their_mean_size": 10.2}, "rev-vdW-DF2 against r²SCAN+rVV10": {"on_each_member's_sign": {"agree": 3, "disagree": 0}, "on_each_pair's_order": {"agree": 3, "disagree": 0}, "mean_difference": 0.07, "mean_absolute_difference_as_percent_of_the_mean_size": 4.3, "mean_absolute_difference_in_changes_between_members_as_percent_of_their_mean_size": 8.4}, "RPBE against r²SCAN+rVV10": {"on_each_member's_sign": {"agree": 3, "disagree": 0}, "on_each_pair's_order": {"agree": 3, "disagree": 0}, "mean_difference": 0.63, "mean_absolute_difference_as_percent_of_the_mean_size": 23.3, "mean_absolute_difference_in_changes_between_members_as_percent_of_their_mean_size": 16.7}, "ωB97M-V on a cluster against r²SCAN+rVV10": {"on_each_member's_sign": {"agree": 3, "disagree": 0}, "on_each_pair's_order": {"agree": 3, "disagree": 0}, "mean_difference": 0.0567, "mean_absolute_difference_as_percent_of_the_mean_size": 2.1, "mean_absolute_difference_in_changes_between_members_as_percent_of_their_mean_size": 4.4}}}, {"quantity": "the adsorption energy, in eV", "methods_and_checks": ["Plane-wave PAW DFT on slabs in the DFT code, with no zero-point terms. A learned potential proposed the structures, r²SCAN+rVV10 converged them, and any other method is a single point on those. For five abstractions of H from silanes and germane by H or Br atoms in the gas, whose measured activation energies are 0.03 to 0.22 eV, r²SCAN+rVV10 and HSE06-D3(BJ) gave no barrier, and CCSD(T) on r²SCAN+rVV10's paths was 67% too low, so all missed our mark. The highest step of one atom's removal didn't predict the measured activation energies of eight whole etches of Si and SiO₂, and missed our mark. Three of those, all by halogens or their atoms, had a stage for which no path to a stable product was found, and the other five were off by 0.8 eV on average (about 80%). RPBE has no dispersion term, so can put a state that dispersion binds, as it does a large adsorbed molecule, far too high. The methods' agreement is therefore also counted without it. A value “on a cluster” is a hybrid's on the slab, corrected to the named method on a cluster that is cut from it, and so isn't independent of that hybrid's."], "members": [{"member": "Cl", "note": "Its own record lists a doubt. Its layer is crowded, and the value includes that strain or its relief.", "r²SCAN+rVV10": -0.44, "HSE06-D3(BJ)": -0.33, "rev-vdW-DF2": -0.58, "RPBE": -0.31, "ωB97M-V on a cluster": -0.13}, {"member": "Br", "note": "Its own record lists a doubt. One of its states has partly filled levels, and so no true spin state. One of its site's halogens bridges two atoms. Its layer is crowded, and the value includes that strain or its relief.", "r²SCAN+rVV10": -0.45, "HSE06-D3(BJ)": -0.41, "rev-vdW-DF2": -0.54, "RPBE": -0.17, "ωB97M-V on a cluster": -0.34}], "agreement": {"margin": 0.03, "all methods but RPBE and ωB97M-V on a cluster": {"on_each_member's_sign": {"agree": 2, "disagree": 0}, "on_each_pair's_order": {"agree": 0, "disagree": 1}}, "all methods": {"on_each_member's_sign": {"agree": 2, "disagree": 0}, "on_each_pair's_order": {"agree": 0, "disagree": 1}}, "HSE06-D3(BJ) against r²SCAN+rVV10": {"on_each_member's_sign": {"agree": 2, "disagree": 0}, "on_each_pair's_order": {"agree": 0, "disagree": 0, "too_close_to_tell": 1}, "mean_difference": 0.075, "mean_absolute_difference_as_percent_of_the_mean_size": 16.9, "mean_absolute_difference_in_changes_between_members_as_percent_of_their_mean_size": null}, "rev-vdW-DF2 against r²SCAN+rVV10": {"on_each_member's_sign": {"agree": 2, "disagree": 0}, "on_each_pair's_order": {"agree": 0, "disagree": 0, "too_close_to_tell": 1}, "mean_difference": -0.115, "mean_absolute_difference_as_percent_of_the_mean_size": 25.8, "mean_absolute_difference_in_changes_between_members_as_percent_of_their_mean_size": null}, "RPBE against r²SCAN+rVV10": {"on_each_member's_sign": {"agree": 2, "disagree": 0}, "on_each_pair's_order": {"agree": 0, "disagree": 0, "too_close_to_tell": 1}, "mean_difference": 0.205, "mean_absolute_difference_as_percent_of_the_mean_size": 46.1, "mean_absolute_difference_in_changes_between_members_as_percent_of_their_mean_size": null}, "ωB97M-V on a cluster against r²SCAN+rVV10": {"on_each_member's_sign": {"agree": 2, "disagree": 0}, "on_each_pair's_order": {"agree": 0, "disagree": 0, "too_close_to_tell": 1}, "mean_difference": 0.21, "mean_absolute_difference_as_percent_of_the_mean_size": 47.2, "mean_absolute_difference_in_changes_between_members_as_percent_of_their_mean_size": null}}}]}